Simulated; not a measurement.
{"formula": "TiP", "space_group": "P6_3/mmc", "property": "phonon-limited electrical resistivity", "method": {"name": "Harmonic phonons and their coupling to the electrons by linear response in r²SCAN, without spin–orbit coupling, and then the Boltzmann equation, whose result our own script scales to the converged plasma energy", "program": "dft", "known_error": "In our tests it gave 0.35 to 1.6 times the measured resistivities of 37 compounds, and typically 0.85 times."}, "notes": ["The mesh of phonons stands for a supercell 12 Å wide. The electrons' smearing of 0.4 eV, with which the phonons were calculated, can hide a weak charge-density wave. For the sums over the Fermi surface, the phonons and their coupling were interpolated onto a much denser mesh.", "The resistivity that is given without an axis is the inverse of the conductivity's mean over directions, the mean free path is a mean too, and the plasma energy a root mean square.", "In our tests on 20 superconductors, λ in r²SCAN was typically 1.5 times the value inferred from experiment."], "caution": "Some of these results are doubtful; see the notes after them.", "values": {"resistivity_300K_microohm_cm": 27, "resistivity_by_axis_300K_microohm_cm": {"a": 24, "c": 36}, "resistivity_rise_300K_percent_per_K": 0.41, "resistivity_77K_microohm_cm": 2.1, "resistivity_of_8nm_wire_along_best_of_three_axes_300K_microohm_cm": 43, "current_weighted_mean_free_path_300K_nm": 8.5, "drude_lifetime_300K_fs": 22, "electronic_thermal_conductivity_by_wiedemann_franz_300K_W_per_m_K": 27, "plasma_energy_eV": 2.9, "plasma_energy_by_axis_eV": {"a": 3.1, "c": 2.2}, "root_mean_square_fermi_speed_1e6_m_per_s": 0.35, "states_of_both_spins_at_fermi_level_per_eV_per_atom": 0.39, "electron_phonon_coupling_lambda": 0.18, "transport_electron_phonon_coupling": 0.22, "phonon_energy_below_which_half_of_the_transport_coupling_lies_meV": 28, "phonon_energy_below_which_half_of_the_resistivity_at_77K_lies_meV": 25}, "structure": {"cell": {"a": 3.498, "c": 11.677}, "sites": [["Ti", "4f", "1/3", "2/3", 0.6165], ["P", "2a", 0, 0, 0], ["P", "2c", "1/3", "2/3", 0.25]], "relaxed_in": "r²SCAN", "starting_structure": "a calculated one from the Materials Project"}, "ground_state": {"method": "r²SCAN", "program": "dft", "energy_above_hull_meV_per_atom": 0, "magnetic_order": "none"}, "notes_on_the_results": {"notes": ["In μΩ cm, the resistivity is 1207 times the transport coupling, λ_tr, over the square of the plasma energy in eV, times 0.88 for how fully 300 K excites the phonons, and times 0.94 for the rest: the current favours the states that scatter least, and the bands change within kT of the Fermi level. The rise with temperature and the value at 77 K are by Ziman's formula, which at 77 K lay 10 to 80% above the full Boltzmann equation in our tests.", "The wire is a square one along a, the best of three directions at right angles, whose walls scatter every electron diffusely. Wires in other directions may differ: in our two tests on cubic metals, they gave up to 7% more in NiAl, and about twice as much in ReO₃.", "The mean free path isn't scaled to the converged plasma energy, and its convergence with the mesh for the Fermi surface wasn't checked. With an eighth of the points on the mesh for the Fermi surface, the resistivity comes out 1% lower, and the wire's differs by 1%. The full mesh's density of states is within 3% of the converged one. The phonons' own mesh wasn't refined. At q = (0, 0, 0.5) and q = (0.5, 0, 0.5) in the reciprocal axes of the cell that is given, where a distortion would double the primitive cell, the phonons are merely interpolated, so an instability there could be missed.", "The remaining notes are on the crystal's structure and ground state.", "Learned potentials relaxed some other structures of this formula and put them higher, and DFT didn't calculate them, so one may still be lower."]}, "run_times": {"this_property": ["r²SCAN single point, 2 runs (8 atoms): 8 s (98 k-points) and 16 s (980 k-points) on 4 vCPUs (Intel Xeon).", "r²SCAN relaxation (8 atoms, 484 k-points, 2 steps): 15 s on 4 vCPUs (Intel Xeon).", "r²SCAN DFPT electron–phonon coupling with its ground state, Boltzmann resistivity and Eliashberg equations (8 atoms, 432 k-points, 16-point q-mesh, 8,192-point fine k- and q-mesh): 10 min on 60 vCPUs (Intel Xeon).", "Together these used 11 vCPU-hours."]}}